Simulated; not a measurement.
{"formula": "SnWO4", "space_group": "Pnna", "property": "Bader charges", "method": {"name": "r²SCAN, with Bader's analysis of the density", "program": "our DFT code", "known_error": "In our tests on over 100 crystals, our DFT code's and VASP's mean charges of an element differed by 0.01 e in the median, and by about 0.3 e at most, in perchlorates, where our DFT code's match a calculation with all the electrons."}, "notes": ["Sites are numbered by element in the order of the structure's list, and are given only where an element's atoms differ by 0.05 e or more.", "A Bader charge is not an oxidation state: in a salt it's usually smaller, and in an alloy it also counts how the atoms share the space.", "Our own script averages the atoms' charges, and gives any maximum of the density on a bond between two like atoms of a non-metal or metalloid to those atoms.", "The values leave out spin–orbit coupling.", "The remaining notes are on the crystal's structure and ground state.", "The gap in r²SCAN is typically 20 to 30% too narrow, by our tests."], "structure": {"cell": {"a": 5.629, "b": 11.713, "c": 5.017}, "sites": [["Sn", "4c", 0.25, 0, 0.2132], ["W", "4d", 0.6616, 0.25, 0.25], ["O", "8e", 0.0965, 0.1049, 0.8988], ["O", "8e", 0.1311, 0.7036, 0.999]], "relaxed_in": "r²SCAN", "starting_structure": "a measured one from the Crystallography Open Database"}, "values": {"mean_charges_e": {"Sn": 1.54, "W": 3.12, "O": -1.16}, "charges_of_unlike_sites_e": {"O1": -1.21, "O2": -1.12}, "mean_basin_volumes_Å3": {"Sn": 20.6, "W": 9.0, "O": 13.3}}, "ground_state": {"method": "r²SCAN", "program": "our DFT code", "energy_above_hull_meV_per_atom": 2, "magnetic_order": "none"}, "run_times": {"this_property": ["Our DFT code, r²SCAN single point with Bader charges (24 atoms, 120 k-points): 17 s on 16 vCPUs (AMD EPYC)."]}}